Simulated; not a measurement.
{"formula": "BaNH", "space_group": "Cmcm", "property": "relaxed structure and formation energy", "method": {"name": "r²SCAN", "program": "dft", "known_error": "On compounds other than oxides and halides in our tests, it missed measured formation enthalpies by 0.06 eV per atom and volumes by 1.6% on average. Its competing phases and elements may have used any of our builds. Put on one zero, their energies agreed within 0.13 meV per atom in nine of ten, but about one magnetic run in fifty ended in another state."}, "notes": ["A learned potential took the relaxation's first steps, and DFT finished it. No distortion of lower symmetry was looked for, except any that an order of spins or orbitals brings, so the crystal may be unstable against one.", "The hull is built from a list of measured and predicted phases of these elements, in the same method. Most of those were relaxed by a learned potential and then loosely by DFT, which in a few left the potential's cell as it was.", "The formation energy leaves out zero-point energy, which matters with so much hydrogen, and in our tests those of compounds rich in N–H bonds lay 0.06 to 0.19 eV per atom below their measured enthalpies.", "The formation energy is relative to bcc Ba, N₂ molecules and H₂ molecules.", "The gap in r²SCAN is typically 20 to 30% too narrow, by our tests."], "values": {"formation_energy_eV_per_atom": -0.743, "energy_above_hull_meV_per_atom": 0, "cohesive_energy_eV_per_atom": 3.8, "band_gap_eV": 1.68, "gap_is_direct": false, "least_direct_gap_eV": 1.86, "density_g_per_cm3": 4.63, "volume_Å3_per_atom": 18.21, "magnetic_order": "none", "dimensions_of_bonding": 3, "is_polar": false, "nearest_neighbours_Å": {"N–H": 1.04, "Ba–N": 2.54}, "neighbours": {"Ba": "5 N (1 at 2.54, 2 at 2.90 and 2 at 2.96 Å)", "N": "1 H at 1.04 Å and 5 Ba (1 at 2.54, 2 at 2.90 and 2 at 2.96 Å)", "H": "1 N at 1.04 Å"}, "shortest_distances_of_other_pairs_Å": {"Ba–Ba": 3.92}, "lowest_mixture_of_other_formulas": [{"formula": "Ba2N2H", "space_group": "C2/c", "share_of_atoms": 0.667, "formation_energy_eV_per_atom": -0.679, "structure_is_from": "Alexandria"}, {"formula": "BaH(NH2)", "space_group": "P2_1/m", "share_of_atoms": 0.333, "formation_energy_eV_per_atom": -0.629, "structure_is_from": "our own calculations"}], "energy_above_that_mixture_meV_per_atom": -80}, "measured": ["Measured on BaNH (Fm-3m): formation enthalpy -225 kJ/mol (298 K)."], "structure": {"cell": {"a": 5.613, "b": 6.575, "c": 5.922}, "sites": [["Ba", "4c", 0, 0.1957, 0.25], ["N", "4c", 0, 0.8095, 0.25], ["H", "4c", 0, 0.6517, 0.25]], "relaxed_in": "r²SCAN", "before_relaxation": {"source": "a calculated one from the Alexandria database", "space_group": "Cmcm", "cell": {"a": 5.629, "b": 6.732, "c": 5.996}, "sites": [["Ba", "4c", 0, 0.1924, 0.25], ["N", "4c", 0, 0.8109, 0.25], ["H", "4c", 0, 0.6558, 0.25]]}}, "notes_on_the_results": {"notes": ["Through its 5 N, Ba shares edges with 6 Ba, and corners with 8 Ba (Ba–N–Ba 105 to 179°).", "The strongest bonds, judged by their lengths, form a three-dimensional network, which would be layers without the Ba–N bonds of 2.96 Å or more.", "Another structure of this formula, one built by analogy with a form of CaNH, in space group I4mm, lies 5 meV per atom above the crystal, which counts as a tie, and its volume is about 4% smaller.", "No moments survive from a start with parallel spins.", "The band gap is indirect, from the zone-boundary point k = (0, 1, 0) to Γ. The least direct gap lies at Γ. Here k is in the reciprocal axes of the conventional cell."]}, "run_times": {"relaxation_and_ground_state": ["The learned potential PET-MAD, first guess at the structure, which DFT may not use (6 atoms): 9 s on 4 vCPUs (AMD EPYC).", "r²SCAN single point, 2 runs (6 atoms): 8 s (96 k-points, spin-polarised) and 9 s (392 k-points) on 4 vCPUs (Intel Xeon).", "r²SCAN relaxation (6 atoms, 96 k-points, 6 steps): 9 s on 4 vCPUs (Intel Xeon).", "r²SCAN single point with band energies, 2 runs (6 atoms, 96 k-points): 7 s (bands at 8 k-points) and 10 s (bands at 110 k-points) on 4 vCPUs (Intel Xeon).", "Together these used 3.5 vCPU-minutes."]}}